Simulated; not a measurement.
{"formula": "Ba6Au5Sb", "space_group": "Immm", "property": "Mössbauer parameters", "of": {"nucleus": "121Sb"}, "method": {"name": "r²SCAN", "program": "dft", "known_error": "In our tests its isomer shifts missed 16 measured ones by 0.5 mm/s on average, and its quadrupole couplings missed 83 measured ones of various elements, three of them Sb's, by 10% in the median."}, "notes": ["The parameters are for atoms at rest. Velocities are for the γ ray of 37.13 keV. The coupling is eQVzz, for the ground level's tabulated quadrupole moment Q of −543 mb (Stone, IAEA, INDC(NDS)-0833, 2021).", "The isomer shift is against InSb, from the density at the nucleus by a straight line that is fitted to the measured shifts of 16 sites. In our tests that line put InSb itself at +0.47 mm/s, and not at zero. How well it ranks similar crystals hasn't been tested.", "Spin–orbit coupling is left out, which can move the gradients at and beside Au and Sb. In our tests it moved some heavy elements' by next to nothing, and Bi's in Bi₂Se₃ by over half."], "caution": "Some of these results are doubtful; see the notes after them.", "structure": {"cell": {"a": 5.689, "b": 8.084, "c": 17.217}, "sites": [["Ba", "4g", 0, 0.2442, 0], ["Ba", "8l", 0, 0.2518, 0.3312], ["Au", "2b", 0, 0.5, 0.5], ["Au", "4i", 0, 0, 0.1675], ["Au", "4j", 0.5, 0, 0.3308], ["Sb", "2c", 0.5, 0.5, 0]], "relaxed_in": "r²SCAN", "starting_structure": "a calculated one from the Alexandria database"}, "values": {"sites": {"Sb": {"isomer_shift_mm_per_s": 0.73, "quadrupole_coupling_mm_per_s": 0.58, "Vzz_1e21_V_per_m2": -1.32, "asymmetry": 0.08, "Vzz_axis": "along b"}}}, "ground_state": {"method": "r²SCAN", "program": "dft", "energy_above_hull_meV_per_atom": 51, "magnetic_order": "none"}, "notes_on_the_results": {"notes": ["At Sb, a coarser mesh of k-points changes the quadrupole coupling by 0.07 mm/s.", "By Löwdin's projections, Sb's valence shell holds 1.52 s and 3.86 p electrons, of which the p orbital along the axis of Vzz holds 1.29 electrons, and the two across it 1.28 each on average. These counts move charge from anions to cations, so they compare only between sites with like neighbours, and to about 0.03 electron. In our tests an imbalance of under 0.2 electron followed the gradient poorly. In a few test crystals an s electron was worth about −19 mm/s of shift, and a p electron +1."]}, "run_times": {"this_property": ["r²SCAN single point with electric field gradients, 2 runs (12 atoms): 13 s (240 k-points) and 15 s (480 k-points) on 16 vCPUs.", "r²SCAN single point (12 atoms, 240 k-points): 9 s on 16 vCPUs (AMD EPYC).", "Together these used 9.9 vCPU-minutes."]}}